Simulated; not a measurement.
{"formula": "LiZn(CO3)(OH)", "space_group": "Pmn2_1", "property": "point defect", "of": {"defect": "Li on Zn's site"}, "method": {"name": "r²SCAN supercell at one k-point, searched from several starting structures in PBEsol, corrected for its size, and set against HSE06's band edges", "program": "VASP 6.6.1, with our DFT code for the band edges and the permittivity, and pydefect 0.10.1 for the correction", "known_error": "This sort of defect wasn't checked systematically, but donors' levels deeper than 0.1 eV were 0.4 eV from measured ones on average, and anion vacancies' 0.6 eV, and localised holes were up to 0.8 eV too deep; formation energies were 0.5 eV off for Schottky and Frenkel pairs, nearly all in halides, and a like calculation of neutral oxygen vacancies was 0.8 eV off."}, "notes": ["Charges from +1 to −1 were calculated, in a supercell of 96 atoms whose images lie 10.6 Å apart. There, at one mean-value k-point, away from Γ, VASP relaxed eight defect structures with PBEsol, and then, with r²SCAN, the best at each charge that the defect held. A relaxation stops, often at its first step in the second functional, once it is predicted to gain under 4 meV more in the first or 8 meV in the second, and that gain is counted. One that runs out of steps may have up to 50 meV left. The size correction (after Kumagai and Oba) uses a static permittivity of 4.6 to 7.7 by axis.", "The remaining notes are on the crystal's structure and ground state.", "The gap in r²SCAN is typically 20 to 30% too narrow, by our tests."], "caution": "Some of these results are doubtful; see the notes after them.", "values": {"host_band_gap_eV": 5.92, "stable_charges": [0, -1], "further_charges_may_be_stable": true, "transition_levels": [{"charges": "0/-1", "above_valence_band_eV": 2.16, "below_conduction_band_eV": 3.77, "kind": "hole localised at the defect"}], "formation_energy_with_fermi_level_at_valence_band_top_eV": {"0": 1.25, "-1": 3.41}, "formation_energy_with_fermi_level_in_mid_gap_eV": 0.45, "growth_for_these_energies": {"favours_the_defect": "most", "chemical_potentials_from_elements_at_0_K_eV": {"Li": -3.28, "Zn": -2.28}, "in_equilibrium_with": ["O₂ gas at 1000 K and 1 bar", "solid Li₂CO₃ from the Materials Project", "solid H₂O from the Materials Project"]}, "opposite_growth": {"chemical_potentials_from_elements_at_0_K_eV": {"Li": -2.86, "Zn": -1.45}, "in_equilibrium_with": ["H₂ gas at 1000 K and 1 bar", "solid ZnCO₃ from the Materials Project", "solid ZnO from the Materials Project"], "adds_to_formation_energy_eV": 0.42}, "unpaired_electrons": {"0": 1, "-1": 0}, "capture_of_a_carrier": {"charge_before": 0, "captures": "electron", "zero_phonon_line_eV": 3.77, "relaxation_energy_eV": 1.22, "mean_phonon_energy_meV": 108, "huang_rhys_factor": 11.3, "classical_barrier_to_nonradiative_capture_eV": 1.33, "emission_peak_if_radiative_eV": 2.55, "emission_width_at_300_K_eV": 0.87}}, "structure": {"cell": {"a": 3.305, "b": 5.292, "c": 9.531}, "sites": [["Li", "2a", 0, 0.1668, 0], ["Zn", "2a", 0, 0.4295, 0.338], ["H", "2a", 0, 0.6283, 0.029], ["C", "2a", 0, 0.9413, 0.2715], ["O", "2a", 0, 0.1485, 0.1996], ["O", "2a", 0, 0.5258, 0.9436], ["O", "2a", 0, 0.728, 0.2079], ["O", "2a", 0, 0.9549, 0.4061]], "relaxed_in": "r²SCAN", "starting_structure": "a calculated one from the Open Quantum Materials Database"}, "ground_state": {"method": "r²SCAN", "program": "our DFT code", "energy_above_hull_meV_per_atom": 0, "magnetic_order": "none"}, "notes_on_the_results": {"notes": ["Aligned by the mean electrostatic potential, HSE06's valence-band top lies 0.94 eV below r²SCAN's, and its conduction-band bottom 0.46 eV above r²SCAN's, whose gap is 4.52 eV with the supercell's settings. Unless it is said below, a deep level stays put while those edges move, so its depth changes by that edge's shift.", "At the level (0/−1) the hole is localised on a single O (one with 1 C and 2 Li neighbours). Its energy is taken from the orbital that it empties, in the distorted cell with that orbital filled, since r²SCAN would spread it out, and moves with the valence-band top from r²SCAN to HSE06. It isn't known whether the defect can turn positive, since no starting structure put a second hole into the first one's distortion.", "At a charge of −1, it has 4 O at 1.94 to 2.00 Å, where Zn had 4 O at 1.95 to 2.01 Å. At a charge of 0 the defect has the localised hole. 60% of its orbital is on one O, with 35% in all on two more O nearby. The first O's bond to C, of 1.30 Å, lengthens by 0.02 Å, and its 2 bonds to Li, of 1.94 Å, lengthen by 0.19 Å.", "At a charge of 0 the defect can capture an electron from the conduction-band bottom, which frees 3.77 eV. The atoms then move, by 2.7 amu^½ Å in mass-weighted distance, and give 1.22 eV to phonons, so the emission peaks at 2.55 eV. Of that relaxation, 0.43 eV is the correction for the cell's size, mostly for the ions' polarisation beyond it. The motion and its forces are only those within the cell. By the forces that set off that motion, the phonons' mean energy is 108 meV, and so the Huang–Rhys factor is 11. That makes the band 0.85 eV wide at half its height in the cold, and 0.87 eV at 300 K. The two states' parabolas cross 1.3 eV up, which is the classical barrier to capture without light. Any error in HSE06's gap passes into these energies. Stiff modes rule the phonons' mean energy, so the Huang–Rhys factor is a lower bound. The electron is taken from its band's edge, though by this method it first traps itself in this crystal, by 0.53 eV, which would lower the zero-phonon line by as much. In our tests in GaN, this method's emission peaks were 0.15 to 0.9 eV too low.", "These further numbers aren't settled. A state at a charge of +1 isn't counted, since this method can't put a further, loosely held hole on the same footing as the trapped first one. If it is counted, then by r²SCAN's own states, at +1, 0 and −1, without the trapped one, (+1/0) lies 0.61 eV above the valence-band top.", "By this method a hole also traps itself in the perfect crystal, by 0.85 eV, so no more than the rest of its depth binds it to the defect.", "H₂ and O₂ are taken as no richer than at 1000 K and 1 bar, and all else is at 0 K. With the Fermi level less than 2.52 eV below the conduction-band bottom its energy is below zero, so it would form until it had pushed the Fermi level back.", "Only the nearest neighbours are listed, so longer bonds may be left out. HSE06 often makes so wide a gap too narrow, by a few tenths of an eV or, in the widest, by over 2 eV, so levels may lie further from one edge or both than is given, and one just inside the true gap may be missed. The edges' error also passes into the formation energies of charged states, and of those with a shallow or localised carrier."]}, "run_times": {"this_property": ["Our DFT code, r²SCAN single point (16 atoms, 60 k-points): 9 s on 4 vCPUs (Intel Xeon).", "Our DFT code, HSE06 single point with band energies (16 atoms, 30 k-points, bands at 3 k-points): 36 s on 16 vCPUs (AMD EPYC).", "Our DFT code, r²SCAN single point with band energies (16 atoms, 150 k-points, bands at 4 k-points): 14 s on 4 vCPUs (Intel Xeon).", "Our DFT code, r²SCAN DFPT Γ-point phonons, permittivity and Born charges with their ground state (16 atoms, 60 k-points, further k-points of its own for the field's response): 35 s on 16 vCPUs (AMD EPYC).", "pydefect, finite-size charge corrections, 17 runs: 2 to 5 s each on 4 vCPUs, summing to 49 s.", "Its runs, timed or not, include those on the perfect crystal, and any on an element, but not those behind its hull of competing phases."]}}